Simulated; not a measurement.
{"formula": "RbKHg2As2", "space_group": "P-3m1", "property": "Bader charges", "method": {"name": "r²SCAN+rVV10, with Bader's analysis of the density", "program": "our DFT code", "known_error": "In our tests on over 100 crystals, our DFT code's and VASP's mean charges of an element differed by 0.01 e in the median, and by about 0.3 e at most, in perchlorates, where our DFT code's match a calculation with all the electrons."}, "notes": ["A Bader charge is not an oxidation state: in a salt it's usually smaller, and in an alloy it also counts how the atoms share the space.", "Our own script averages the atoms' charges, and gives any maximum of the density on a bond between two like atoms of a non-metal or metalloid to those atoms.", "Electrons between the atoms, as in an electride, count as an atom's unless the density has a maximum there.", "The values leave out spin–orbit coupling."], "caution": "The crystal's structure or ground state is in some doubt; see the notes after the results.", "structure": {"cell": {"a": 4.55, "c": 10.084}, "sites": [["Rb", "1a", 0, 0, 0], ["K", "1b", 0, 0, 0.5], ["Hg", "2d", "1/3", "2/3", 0.2624], ["As", "2d", "1/3", "2/3", 0.7424]], "relaxed_in": "r²SCAN+rVV10", "starting_structure": "a calculated one from the Open Quantum Materials Database"}, "values": {"mean_charges_e": {"Rb": 0.77, "K": 0.79, "Hg": -0.11, "As": -0.67}, "mean_basin_volumes_Å3": {"Rb": 28.6, "K": 21.4, "Hg": 31.3, "As": 34.1}}, "ground_state": {"method": "r²SCAN+rVV10", "program": "our DFT code", "energy_above_hull_meV_per_atom": 0, "magnetic_order": "none"}, "notes_on_the_results": {"notes": ["The remaining notes are on the crystal's structure and ground state.", "The ground state's bands, in r²SCAN+rVV10, touch or overlap only slightly, and that functional can close a real gap."]}, "run_times": {"this_property": ["Our DFT code, r²SCAN+rVV10 single point with Bader charges (6 atoms, 605 k-points): 28 s on 4 vCPUs (Intel Xeon)."]}}